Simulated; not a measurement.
{"material": "amorphous SiO₂/largely crystalline HfO₂ with an oxide layer of 50% Ac and 50% Sn", "family": "dipole layers between amorphous silica and largely crystalline hafnia", "design": {"dopant": "Ac", "codopant": "Sn", "share": 50}, "added_cations_1e14_per_cm2": {"Ac": 3.63, "Sn": 3.63}, "method": "Learned potentials made this structure. NEP89 quenched the two films, and PET-MAD relaxed them, and then, with every mass set to 25 u, melted the middle of the stack at 5000 K, held it at 3200 K for 4.5 ps, cooled it to 1400 K in 9 ps and then to 100 K, and relaxed it. r²SCAN at 500 eV (PAW, Γ point, dipole correction) then relaxed it for up to 12 steps, towards 0.12 eV/Å. Atoms tagged 0 stayed where the potentials put them, and those tagged 2 moved as one body. The undoped stacks' and crystalline oxides' values were calculated beforehand in the DFT code, with the same PAW files. A threshold shift is the vacuum step of a blank, which is the same stack with a layer of HfO₂, less this stack's.", "check_against_measurements": "This method missed its check: for six elements, differences between mean shifts were 0.32 V off, where 0.25 was allowed and predicting no change gives 0.44. That supports a large change's direction, and not its size. The other quantities are unchecked. No measured shift was compared for Ac. No measured shift was compared for Sn.", "limits": "There is no silicon channel, gate metal or fixed charge, and the layer was put at the interface by hand. The potentials have no explicit long-range electrostatics. PET-MAD's energies favour large dipoles more than r²SCAN's do, so it probably exaggerates differences between layers. The slab's free faces can set its gap. The melt's height is fixed by an assumed volume for each oxide, which the added thickness mostly repeats.", "note": "This is one small glass. Its step scatters from glass to glass by 0.6 to 1.2 V, depending on the layer, so only the mean of many is a prediction. A state's shares are as the DFT code divides it among the atoms, and another division would give other shares.", "zero_of_the_shifts": "The blank only adds HfO₂ to HfO₂, which should shift nothing, yet its vacuum step lies 0.26 ± 0.05 V from that of the stack with no layer, for an unknown cause. So the zero of these shifts is unsure by about that much, and those from the blank were mostly more negative than the measured ones.", "threshold_shift_of_all_cells_V": {"mean": -0.503, "standard_error": 0.077, "cells": 111, "mean_from_the_stack_with_no_layer": -0.244}, "left_out_of_the_mean_because": "the gap was under 0.2 eV", "r2SCAN": {"vacuum_step_hafnia_less_silica_eV": -0.873, "slab_gap_eV": 0.01, "highest_filled_state_shares": {"O": 0.89, "Si": 0.01, "Hf": 0.03, "Sn": 0.06, "Ac": 0.01}, "lowest_empty_state_shares": {"O": 0.58, "Si": 0.03, "Hf": 0.01, "Sn": 0.38, "Ac": 0.0}, "threshold_shift_V": -0.746, "largest_force_left_eV_per_angstrom": 0.202, "dopants": {"Ac": {"effective_coordination_number": 6.75, "oxygen_bond_angstrom": 2.576, "share_of_its_oxygens_on_Si": 0.52, "share_of_its_oxygens_on_Hf": 0.6}, "Sn": {"effective_coordination_number": 4.53, "oxygen_bond_angstrom": 2.02, "share_of_its_oxygens_on_Si": 0.41, "share_of_its_oxygens_on_Hf": 0.59}}, "Si_O_Si_bridges": 40, "oxygens_on_one_Si": 17, "O_O_bonds": 0}, "structure_from_the_learned_potentials": {"cell_angstrom": [10.5, 10.5, 30.0], "elements": "O O O O O O Si Si O Si Si O Si Si O O O Si O O O O O Si O Si O O O O O O Si O O Si Si Si O Si O O O O Si O O O Si O O Si Si Si O Si O O O Si O Si O O O Si O O O Si O O O Hf O Hf O O Hf O O O O O Hf Hf O O O O O O Hf O Hf O O O O Hf O O O O O O Hf Hf Hf Hf O O Hf O O O Hf Hf O O O Hf O O O Hf Hf Hf O Hf O O O Hf Hf O O Hf O O O O O Hf O O Sn O O O O O O O O O Ac Ac Ac Sn O Sn O Sn O Ac", "tags": "0100101101011100000011111000011001011101100101010000111000100011111111112112211222121222121121121111222111121211222221222121222221211211121121111111111111111111111111", "positions_angstrom": [[6.141, 8.973, 7.637], [9.062, 3.399, 11.288], [9.391, 1.949, 9.397], [10.166, 5.298, 6.591], [0.781, 7.814, 10.263], [6.963, 2.756, 8.749], [8.323, 3.348, 9.761], [8.342, 10.342, 17.452], [1.742, 6.793, 5.819], [3.602, 9.674, 10.917], [8.683, 5.002, 7.197], [8.82, 0.43, 11.445], [8.996, 4.378, 12.576], [1.146, 5.573, 13.776], [5.403, 3.307, 6.791], [3.148, 7.397, 7.995], [1.824, 9.548, 8.32], [3.17, 6.574, 6.591], [3.683, 3.306, 8.769], [4.172, 9.455, 9.386], [2.953, 8.332, 11.546], [5.047, 9.132, 19.507], [8.289, 8.458, 11.818], [3.008, 4.686, 11.699], [7.28, 6.96, 13.649], [0.199, 6.823, 6.341], [8.494, 9.266, 6.913], [4.538, 7.1, 5.862], [6.724, 8.22, 5.341], [2.259, 5.826, 10.841], [0.874, 9.115, 15.912], [7.877, 6.436, 6.975], [0.592, 8.653, 8.907], [5.555, 2.115, 13.043], [10.077, 9.801, 9.39], [9.048, 0.445, 9.842], [1.734, 7.251, 11.417], [7.922, 7.017, 15.139], [7.638, 0.006, 9.151], [7.653, 6.998, 12.062], [1.19, 5.706, 15.372], [3.407, 5.007, 6.842], [8.854, 4.558, 8.77], [2.724, 3.137, 11.398], [5.357, 8.448, 6.28], [7.954, 3.931, 13.78], [4.016, 9.436, 6.622], [6.894, 0.511, 17.314], [8.147, 7.855, 6.131], [7.968, 3.675, 6.511], [6.979, 1.038, 6.804], [7.304, 10.127, 7.624], [3.31, 1.715, 15.003], [5.842, 5.326, 10.284], [9.216, 7.988, 15.151], [4.506, 4.257, 7.758], [0.11, 7.644, 7.743], [5.345, 5.358, 8.671], [8.758, 5.851, 11.92], [3.329, 9.028, 8.07], [9.567, 7.525, 5.363], [6.842, 2.643, 7.139], [2.82, 1.203, 13.576], [9.072, 10.41, 16.016], [2.658, 0.478, 10.837], [8.569, 9.858, 12.621], [6.873, 4.109, 10.584], [4.601, 4.833, 11.285], [6.453, 6.692, 10.961], [10.028, 9.431, 15.138], [8.39, 8.906, 18.18], [7.303, 10.217, 13.545], [10.307, 3.558, 24.657], [3.782, 7.643, 18.6], [3.97, 6.366, 16.887], [10.305, 10.249, 23.131], [5.055, 9.131, 22.844], [1.395, 0.919, 19.294], [4.992, 4.469, 20.185], [5.054, 6.409, 22.645], [5.056, 3.879, 22.835], [6.803, 3.56, 24.654], [5.269, 5.485, 14.549], [8.555, 9.134, 22.838], [5.099, 0.503, 20.307], [6.805, 4.998, 23.125], [10.308, 6.365, 24.596], [10.303, 1.116, 24.608], [6.685, 1.825, 19.834], [1.554, 9.129, 22.84], [10.357, 5.144, 20.979], [1.777, 3.344, 19.097], [1.554, 7.657, 24.228], [3.129, 0.111, 21.016], [5.369, 10.458, 13.63], [8.556, 3.884, 22.842], [10.119, 2.542, 16.382], [8.651, 5.721, 15.804], [4.929, 3.809, 18.299], [1.446, 9.432, 20.191], [5.063, 1.158, 22.647], [8.555, 6.411, 22.642], [3.302, 8.805, 24.659], [2.784, 7.879, 20.529], [3.185, 4.979, 21.015], [8.494, 6.318, 18.969], [8.646, 3.809, 16.317], [1.555, 2.41, 24.233], [8.755, 4.586, 19.774], [5.054, 7.658, 24.231], [2.06, 6.252, 18.536], [9.198, 0.807, 18.517], [10.307, 4.996, 23.125], [3.306, 6.362, 24.6], [1.56, 6.406, 22.642], [10.303, 8.806, 24.655], [3.305, 10.243, 23.13], [0.127, 2.389, 18.313], [6.804, 6.366, 24.599], [6.805, 8.807, 24.657], [8.556, 1.164, 22.647], [2.215, 2.158, 20.661], [1.557, 3.877, 22.838], [7.822, 3.502, 18.155], [3.306, 3.556, 24.656], [3.306, 4.995, 23.125], [8.554, 7.661, 24.227], [5.057, 2.412, 24.229], [3.308, 1.114, 24.6], [8.562, 0.997, 20.486], [1.551, 1.157, 22.65], [6.906, 4.771, 20.874], [4.11, 2.493, 20.565], [6.805, 10.249, 23.132], [3.317, 10.445, 17.194], [2.24, 9.169, 18.347], [2.591, 4.952, 13.252], [8.556, 2.411, 24.234], [10.468, 4.516, 13.304], [10.172, 10.308, 21.034], [6.81, 1.116, 24.607], [9.661, 2.659, 20.19], [6.946, 10.194, 21.04], [1.535, 6.265, 20.476], [4.798, 8.63, 14.056], [6.741, 3.007, 15.954], [5.864, 3.658, 14.253], [4.344, 8.792, 16.894], [5.117, 6.363, 19.462], [2.334, 1.58, 16.321], [10.079, 4.441, 18.049], [4.924, 10.213, 11.693], [4.483, 1.039, 18.356], [0.278, 7.811, 19.913], [1.032, 6.961, 12.862], [9.918, 9.875, 13.561], [7.084, 7.815, 19.992], [2.742, 4.408, 16.927], [10.346, 7.14, 17.436], [1.372, 1.602, 12.097], [6.793, 7.499, 16.165], [6.177, 2.286, 17.846], [4.458, 0.593, 15.425], [4.952, 7.287, 15.455], [3.968, 3.185, 15.122], [4.791, 2.158, 10.495]]}, "structure_after_r2SCAN": {"cell_angstrom": [10.5, 10.5, 30.0], "elements": "O O O O O O Si Si O Si Si O Si Si O O O Si O O O O O Si O Si O O O O O O Si O O Si Si Si O Si O O O O Si O O O Si O O Si Si Si O Si O O O Si O Si O O O Si O O O Si O O O Hf O Hf O O Hf O O O O O Hf Hf O O O O O O Hf O Hf O O O O Hf O O O O O O Hf Hf Hf Hf O O Hf O O O Hf Hf O O O Hf O O O Hf Hf Hf O Hf O O O Hf Hf O O Hf O O O O O Hf O O Sn O O O O O O O O O Ac Ac Ac Sn O Sn O Sn O Ac", "tags": "0100101101011100000011111000011001011101100101010000111000100011111111112112211222121222121121121111222111121211222221222121222221211211121121111111111111111111111111", "positions_angstrom": [[6.141, 8.973, 7.637], [9.175, 3.366, 11.24], [9.391, 1.949, 9.397], [10.166, 5.298, 6.591], [0.757, 7.801, 10.247], [6.963, 2.756, 8.749], [8.347, 3.346, 9.747], [8.31, 10.11, 17.123], [1.742, 6.793, 5.819], [3.535, 9.677, 10.895], [8.683, 5.002, 7.197], [8.897, 0.486, 11.415], [9.048, 4.386, 12.498], [1.186, 5.546, 13.681], [5.403, 3.307, 6.791], [3.148, 7.397, 7.995], [1.824, 9.548, 8.32], [3.17, 6.574, 6.591], [3.683, 3.306, 8.769], [4.172, 9.455, 9.386], [2.918, 8.347, 11.532], [5.067, 8.834, 19.132], [8.388, 8.461, 11.567], [3.037, 4.696, 11.578], [7.477, 7.012, 13.461], [0.199, 6.823, 6.341], [8.494, 9.266, 6.913], [4.538, 7.1, 5.862], [6.724, 8.22, 5.341], [2.337, 5.865, 10.728], [1.236, 9.439, 15.508], [7.877, 6.436, 6.975], [0.592, 8.653, 8.907], [5.55, 2.028, 12.816], [10.077, 9.801, 9.39], [9.054, 0.443, 9.808], [1.742, 7.238, 11.362], [8.11, 7.051, 14.944], [7.638, 0.006, 9.151], [7.777, 6.997, 11.878], [1.243, 5.699, 15.258], [3.407, 5.007, 6.842], [8.854, 4.558, 8.77], [2.646, 3.166, 11.22], [5.357, 8.448, 6.28], [7.972, 3.914, 13.637], [4.016, 9.436, 6.622], [6.89, 0.288, 16.762], [8.147, 7.855, 6.131], [7.968, 3.675, 6.511], [6.979, 1.038, 6.804], [7.304, 10.127, 7.624], [2.967, 1.714, 14.748], [5.886, 5.29, 10.255], [9.568, 7.842, 14.965], [4.506, 4.257, 7.758], [0.11, 7.644, 7.743], [5.345, 5.358, 8.671], [8.861, 5.822, 11.745], [3.329, 9.028, 8.07], [9.567, 7.525, 5.363], [6.842, 2.643, 7.139], [1.982, 1.487, 13.501], [9.201, 10.151, 15.781], [2.534, 0.46, 10.779], [8.665, 9.791, 12.486], [6.938, 4.086, 10.591], [4.644, 4.748, 11.24], [6.512, 6.666, 10.868], [10.269, 9.361, 14.886], [8.36, 8.76, 18.002], [7.414, 10.121, 13.422], [10.317, 3.296, 24.272], [3.812, 7.426, 18.285], [4.278, 6.169, 16.655], [10.315, 9.987, 22.746], [5.065, 8.868, 22.459], [1.448, 0.605, 18.771], [5.009, 4.182, 19.868], [5.065, 6.146, 22.26], [5.066, 3.617, 22.45], [6.813, 3.297, 24.269], [5.379, 5.466, 14.19], [8.565, 8.872, 22.454], [5.077, 0.232, 19.891], [6.815, 4.735, 22.74], [10.318, 6.103, 24.212], [10.313, 0.853, 24.223], [6.665, 1.525, 19.409], [1.564, 8.867, 22.455], [10.386, 4.841, 20.6], [1.718, 3.11, 18.769], [1.564, 7.394, 23.843], [3.121, -0.179, 20.614], [5.464, 10.351, 13.565], [8.566, 3.622, 22.457], [9.949, 2.34, 15.933], [8.624, 5.678, 15.627], [4.906, 3.524, 17.982], [1.458, 9.138, 19.872], [5.073, 0.896, 22.262], [8.565, 6.149, 22.257], [3.312, 8.543, 24.274], [2.821, 7.61, 20.212], [3.201, 4.689, 20.656], [8.522, 6.058, 18.728], [8.57, 3.688, 15.981], [1.565, 2.148, 23.848], [8.758, 4.262, 19.428], [5.064, 7.396, 23.846], [2.108, 6.025, 18.222], [9.154, 0.642, 18.114], [10.317, 4.733, 22.74], [3.316, 6.1, 24.215], [1.57, 6.144, 22.257], [10.313, 8.544, 24.27], [3.315, 9.981, 22.745], [0.15, 2.129, 17.806], [6.814, 6.103, 24.214], [6.816, 8.545, 24.272], [8.566, 0.902, 22.262], [2.174, 1.853, 20.234], [1.567, 3.615, 22.453], [7.746, 3.295, 17.802], [3.316, 3.294, 24.27], [3.316, 4.733, 22.74], [8.564, 7.399, 23.842], [5.067, 2.149, 23.844], [3.318, 0.852, 24.215], [8.58, 0.709, 20.102], [1.561, 0.895, 22.265], [6.926, 4.492, 20.521], [4.068, 2.192, 20.166], [6.815, 9.987, 22.747], [2.875, 10.163, 16.764], [2.102, 8.758, 18.006], [2.621, 4.942, 13.121], [8.566, 2.149, 23.849], [10.522, 4.472, 13.217], [10.214, 10.08, 20.637], [6.82, 0.854, 24.222], [9.688, 2.368, 19.781], [6.94, 9.942, 20.662], [1.576, 5.944, 20.164], [4.945, 8.509, 13.768], [6.652, 2.827, 15.625], [5.791, 3.592, 14.0], [4.139, 8.643, 16.485], [5.084, 6.074, 19.194], [2.174, 1.653, 16.193], [10.051, 4.185, 17.653], [4.818, 10.258, 11.683], [4.429, 0.672, 17.911], [0.299, 7.505, 19.718], [1.035, 6.928, 12.784], [10.073, 9.762, 13.313], [7.075, 7.467, 19.899], [2.81, 4.274, 16.708], [10.334, 6.862, 17.306], [1.278, 1.768, 11.706], [6.938, 7.676, 15.844], [6.137, 2.005, 17.474], [3.966, 0.416, 14.908], [5.097, 7.215, 15.219], [3.869, 3.056, 14.757], [4.906, 2.087, 10.394]]}, "run_times": ["melt and quench of 2 cells with the learned potential PET-MAD, 64 runs (166 atoms): 2,729 to 7,114 s each on 4 vCPUs (AMD EPYC, Intel Xeon).", "r²SCAN relaxation, 127 runs (166 atoms): 375 to 3,554 s each on 16 vCPUs (AMD EPYC, Intel Xeon).", "HSE06 single point, 3 runs (166 atoms): 745 to 1,917 s each on 16 vCPUs (AMD EPYC, Intel Xeon)."]}